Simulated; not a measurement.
{"formula": "SrCa2WO6", "space_group": "R3", "property": "electronic permittivity and Born charges", "method": {"name": "HSE06 perturbation theory, with the ions held, on the structure from r²SCAN", "program": "dft", "known_error": "In our tests of HSE06 on 19 crystals without moments, the electronic permittivity was typically 2% from the measured one, and at worst 35% too low."}, "notes": ["The indices and the reflectance, at normal incidence, hold well below the gap and above the vibrations, and the polarisability is by Clausius and Mossotti's relation. A single permittivity is a mean over directions, and the single index and the reflectance follow from the mean electronic permittivity. The principal indices are listed lowest first, and the birefringence is their spread.", "Tensors have x along a and y in the plane of a and b, and a Born tensor is that of the atom at its site's listed position, with a row for each direction of the field. An element's sites are numbered in the structure's order.", "The structure's stability wasn't tested in HSE06.", "The values leave out spin–orbit coupling.", "The remaining notes are on the crystal's structure and ground state.", "In a wide-gap oxide of Ti, V, Nb, Ta, Mo or W, the gap in r²SCAN is typically 0 to 15% below the measured edge of absorption, by our tests.", "With spin–orbit coupling a gap in r²SCAN is usually too narrow, so it needn't be nearer the real one than the gap without."], "values": {"electronic_permittivity": 3.58, "refractive_index": 1.89, "principal_refractive_indices": [1.872, 1.901, 1.901], "birefringence": 0.029, "reflectance_below_the_gap": 0.095, "electronic_polarisability_Å3_per_formula_unit": 15.7, "electronic_permittivity_tensor": [[3.62, 0, 0], [0, 3.62, 0], [0, 0, 3.51]], "born_charges_e": [{"site": "Sr", "mean": 2.78, "tensor": [[2.84, 0.32, 0], [-0.32, 2.84, 0], [0, 0, 2.65]]}, {"site": "Ca1", "mean": 2.34, "tensor": [[2.7, -0.02, 0], [0.02, 2.7, 0], [0, 0, 1.61]]}, {"site": "Ca2", "mean": 2.48, "tensor": [[2.27, -0.22, 0], [0.22, 2.27, 0], [0, 0, 2.9]]}, {"site": "W", "mean": 6.8, "tensor": [[6.9, -0.11, 0], [0.11, 6.9, 0], [0, 0, 6.6]]}, {"site": "O1", "mean": -2.38, "tensor": [[-1.81, -0.62, -0.53], [-0.64, -3.18, -1.01], [-0.65, -1.18, -2.16]]}, {"site": "O2", "mean": -2.42, "tensor": [[-3.09, 0.03, 1.01], [0.04, -1.72, 0.23], [0.86, 0.25, -2.44]]}]}, "structure": {"cell": {"a": 5.742, "c": 14.937}, "sites": [["Sr", "3a", 0, 0, 0], ["Ca", "3a", 0, 0, 0.2203], ["Ca", "3a", 0, 0, 0.7256], ["W", "3a", 0, 0, 0.5159], ["O", "9b", 0.0668, 0.3649, 0.1183], ["O", "9b", 0.0734, 0.6706, 0.2679]], "relaxed_in": "r²SCAN", "starting_structure": "a calculated one from the Alexandria database"}, "ground_state": {"method": "r²SCAN", "program": "dft", "energy_above_hull_meV_per_atom": 81, "magnetic_order": "none"}, "run_times": {"this_property": ["HSE06 single point (10 atoms, 16 k-points): 8 s on 16 vCPUs (Intel Xeon).", "HSE06 DFPT permittivity and Born charges with their ground state (10 atoms, 16 k-points, further k-points of its own for the field's response): 35 s on 16 vCPUs (Intel Xeon).", "Together these used 11 vCPU-minutes."]}}